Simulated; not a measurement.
{"material": "amorphous SiO₂/largely crystalline HfO₂ with an oxide layer of 75% Mg and 25% B", "family": "dipole layers between amorphous silica and largely crystalline hafnia", "design": {"dopant": "Mg", "codopant": "B", "share": 25}, "added_cations_1e14_per_cm2": {"B": 1.81, "Mg": 5.44}, "method": "Learned potentials made this structure. NEP89 quenched the two films, and PET-MAD relaxed them, and then, with every mass set to 25 u, melted the middle of the stack at 5000 K, held it at 3200 K for 4.5 ps, cooled it to 1400 K in 9 ps and then to 100 K, and relaxed it. r²SCAN at 500 eV (PAW, Γ point, dipole correction) then relaxed it for up to 12 steps, towards 0.12 eV/Å. Atoms tagged 0 stayed where the potentials put them, and those tagged 2 moved as one body. The undoped stacks' and crystalline oxides' values were calculated beforehand in the DFT code, with the same PAW files. A threshold shift is the vacuum step of a blank, which is the same stack with a layer of HfO₂, less this stack's.", "check_against_measurements": "This method missed its check: for six elements, differences between mean shifts were 0.32 V off, where 0.25 was allowed and predicting no change gives 0.44. That supports a large change's direction, and not its size. The other quantities are unchecked.", "limits": "There is no silicon channel, gate metal or fixed charge, and the layer was put at the interface by hand. The potentials have no explicit long-range electrostatics. PET-MAD's energies favour large dipoles more than r²SCAN's do, so it probably exaggerates differences between layers. The slab's free faces can set its gap. The melt's height is fixed by an assumed volume for each oxide, which the added thickness mostly repeats.", "note": "This is one small glass. Its step scatters from glass to glass by 0.6 to 1.2 V, depending on the layer, so only the mean of many is a prediction. A state's shares are as the DFT code divides it among the atoms, and another division would give other shares.", "zero_of_the_shifts": "The blank only adds HfO₂ to HfO₂, which should shift nothing, yet its vacuum step lies 0.26 ± 0.05 V from that of the stack with no layer, for an unknown cause. So the zero of these shifts is unsure by about that much, and those from the blank were mostly more negative than the measured ones. This layer's mean shift is negative from the blank and positive from the stack with no layer, so the calculation doesn't show which way it moves a threshold.", "threshold_shift_of_all_cells_V": {"mean": -0.248, "standard_error": 0.075, "cells": 127, "mean_from_the_stack_with_no_layer": 0.017}, "r2SCAN": {"vacuum_step_hafnia_less_silica_eV": -0.211, "slab_gap_eV": 3.685, "highest_filled_state_shares": {"O": 0.96, "Si": 0.0, "Hf": 0.04, "Mg": 0.0, "B": 0.0}, "lowest_empty_state_shares": {"O": 0.42, "Si": 0.0, "Hf": 0.57, "Mg": 0.0, "B": 0.0}, "threshold_shift_V": -0.787, "largest_force_left_eV_per_angstrom": 0.095, "dopants": {"B": {"effective_coordination_number": 3.44, "oxygen_bond_angstrom": 1.417, "share_of_its_oxygens_on_Si": 0.0, "share_of_its_oxygens_on_Hf": 0.86}, "Mg": {"effective_coordination_number": 3.79, "oxygen_bond_angstrom": 2.013, "share_of_its_oxygens_on_Si": 0.63, "share_of_its_oxygens_on_Hf": 0.58}}, "Si_O_Si_bridges": 41, "oxygens_on_one_Si": 14, "O_O_bonds": 0}, "structure_from_the_learned_potentials": {"cell_angstrom": [10.5, 10.5, 28.0], "elements": "O O Si Si Si Si O Si O O O Si O O O O O O O O Si Si Si Si O O O O O O O Si O O O O O O Si O Si O O O Si Si Si Si O O Si Si Si O O O Si O O O O O O Si Si Si O O O O O O Hf O O O Hf O Hf O O Hf Hf O Hf O O O O Hf O Hf Hf O O O O O O O O O O O O O O O O Hf O O Hf Hf O Hf O O O O Hf Hf Hf O Hf Hf Hf Hf O O O O O O Hf O O O O Hf Hf O O Hf O O Mg O B Mg Mg O O O O Mg O Mg Mg O B", "tags": "01000011111001110101001001000010001001101101101111101111101100010011000011211122222122212221112211222121211111121222211212121221121122211211212111111111111111111", "positions_angstrom": [[1.488, 1.186, 6.833], [3.855, 1.461, 9.9], [5.208, 3.607, 6.177], [2.001, 6.512, 8.398], [0.108, 1.765, 7.528], [2.524, 10.424, 6.607], [0.218, 3.751, 10.994], [8.245, 0.94, 11.769], [3.407, 3.828, 10.833], [5.574, 1.469, 14.799], [7.227, 2.235, 11.876], [10.142, 4.735, 7.828], [2.964, 9.984, 8.126], [9.976, 8.699, 9.91], [4.678, 9.436, 9.92], [7.866, 10.48, 13.022], [0.076, 7.246, 5.034], [0.956, 6.662, 14.666], [6.92, 10.474, 6.046], [8.919, 7.61, 14.396], [5.449, 0.636, 6.38], [6.545, 5.991, 6.319], [4.284, 5.054, 11.379], [3.738, 6.014, 6.042], [5.057, 3.62, 7.794], [6.493, 3.731, 9.84], [7.717, 6.801, 5.563], [5.443, 2.107, 5.7], [2.614, 6.814, 5.21], [1.752, 9.341, 5.676], [1.911, 7.216, 9.834], [5.653, 4.68, 8.857], [9.348, 0.839, 7.018], [1.266, 7.563, 7.402], [7.43, 8.11, 10.602], [9.539, 5.99, 7.007], [3.376, 6.123, 7.627], [5.865, 7.247, 13.901], [9.603, 4.864, 10.646], [9.103, 8.836, 6.149], [4.329, 2.34, 14.165], [0.238, 1.76, 9.176], [10.342, 3.314, 7.047], [9.771, 1.472, 11.748], [6.968, 3.742, 11.388], [9.23, 7.217, 5.963], [3.312, 2.232, 11.189], [9.882, 6.404, 14.971], [4.876, 5.745, 9.963], [9.154, 4.56, 9.105], [0.356, 2.154, 10.767], [4.172, 0.146, 9.005], [8.988, 3.784, 15.702], [8.271, 4.657, 11.563], [10.175, 6.319, 10.914], [1.102, 8.256, 12.049], [0.539, 7.701, 10.702], [7.96, 9.428, 8.243], [1.792, 1.771, 11.409], [8.101, 0.137, 10.403], [6.523, 4.466, 5.751], [3.907, 4.44, 5.614], [3.986, 0.092, 5.86], [8.391, 9.148, 9.805], [1.427, 7.761, 5.785], [8.323, 10.082, 6.816], [5.694, 4.504, 12.15], [3.641, 5.972, 12.505], [5.176, 6.732, 5.852], [1.083, 5.178, 8.438], [6.45, 5.825, 7.97], [5.37, 0.556, 7.999], [7.592, 0.73, 14.982], [4.188, 9.759, 16.497], [7.552, 4.207, 21.144], [4.061, 1.624, 17.755], [3.56, 3.061, 19.132], [2.567, 5.096, 19.345], [7.553, 7.988, 22.523], [0.557, 6.741, 20.941], [4.052, 4.213, 21.153], [5.803, 5.324, 21.427], [4.05, 7.991, 22.529], [9.554, 6.589, 16.575], [5.803, 0.08, 21.436], [0.552, 4.212, 21.153], [9.302, 1.442, 22.916], [6.935, 9.28, 15.198], [2.301, 1.447, 22.923], [4.052, 2.743, 22.547], [5.802, 1.444, 22.913], [0.614, 4.696, 18.239], [3.97, 9.885, 18.486], [1.595, 2.925, 18.636], [2.302, 9.139, 22.96], [2.302, 3.892, 22.966], [8.956, 2.559, 18.765], [4.188, 2.083, 12.555], [9.299, 3.887, 22.965], [0.555, 9.466, 21.143], [4.045, 1.494, 20.96], [2.243, 0.243, 19.284], [2.301, 6.697, 22.907], [4.164, 6.665, 16.471], [7.551, 1.489, 20.958], [6.26, 2.746, 18.747], [1.636, 5.875, 17.142], [2.96, 1.836, 14.862], [8.727, 2.413, 14.892], [4.162, 6.305, 18.506], [5.694, 0.148, 19.348], [4.04, 6.742, 20.943], [7.647, 4.229, 18.75], [0.554, 7.989, 22.528], [5.804, 9.135, 22.955], [2.302, 0.085, 21.441], [7.552, 9.462, 21.137], [9.217, 10.274, 15.78], [4.32, 4.182, 17.692], [4.051, 9.466, 21.143], [5.462, 2.66, 16.788], [0.552, 2.742, 22.548], [0.403, 1.237, 18.868], [9.303, 6.692, 22.895], [2.025, 7.61, 16.405], [9.302, 5.323, 21.427], [2.302, 5.329, 21.432], [5.182, 8.136, 15.544], [6.767, 7.392, 16.917], [5.805, 3.889, 22.966], [9.338, 0.09, 19.338], [5.376, 8.158, 18.649], [5.8, 6.695, 22.894], [0.554, 1.494, 20.961], [7.552, 2.74, 22.544], [2.882, 8.065, 18.263], [0.4, 8.88, 16.563], [9.301, 9.132, 22.953], [9.395, 5.207, 19.194], [7.525, 0.914, 18.808], [9.304, 0.079, 21.436], [5.917, 5.412, 19.28], [7.55, 6.736, 20.939], [8.626, 8.399, 16.378], [4.766, 3.777, 14.82], [6.99, 1.241, 16.876], [2.204, 7.309, 13.241], [9.258, 4.946, 14.576], [6.579, 8.249, 18.008], [2.891, 10.328, 14.997], [5.644, 7.859, 9.935], [3.151, 8.332, 14.686], [7.676, 4.099, 16.694], [0.986, 0.072, 14.872], [0.504, 0.811, 16.983], [7.461, 8.389, 13.322], [10.44, 3.642, 16.506], [1.06, 2.007, 15.511], [5.098, 5.476, 13.922], [7.574, 9.195, 18.084], [0.215, 10.238, 15.992]]}, "structure_after_r2SCAN": {"cell_angstrom": [10.5, 10.5, 28.0], "elements": "O O Si Si Si Si O Si O O O Si O O O O O O O O Si Si Si Si O O O O O O O Si O O O O O O Si O Si O O O Si Si Si Si O O Si Si Si O O O Si O O O O O O Si Si Si O O O O O O Hf O O O Hf O Hf O O Hf Hf O Hf O O O O Hf O Hf Hf O O O O O O O O O O O O O O O O Hf O O Hf Hf O Hf O O O O Hf Hf Hf O Hf Hf Hf Hf O O O O O O Hf O O O O Hf Hf O O Hf O O Mg O B Mg Mg O O O O Mg O Mg Mg O B", "tags": "01000011111001110101001001000010001001101101101111101111101100010011000011211122222122212221112211222121211111121222211212121221121122211211212111111111111111111", "positions_angstrom": [[1.488, 1.186, 6.833], [3.801, 1.508, 9.774], [5.208, 3.607, 6.177], [2.001, 6.512, 8.398], [0.108, 1.765, 7.528], [2.524, 10.424, 6.607], [0.229, 3.795, 10.984], [8.297, 0.975, 11.671], [3.458, 3.86, 10.771], [5.674, 1.354, 14.57], [7.298, 2.264, 11.834], [10.142, 4.735, 7.828], [2.964, 9.984, 8.126], [9.98, 8.725, 9.878], [4.668, 9.471, 9.965], [7.912, 10.415, 12.821], [0.076, 7.246, 5.034], [1.025, 6.444, 14.268], [6.92, 10.474, 6.046], [8.989, 7.476, 14.157], [5.449, 0.636, 6.38], [6.545, 5.991, 6.319], [4.348, 5.05, 11.389], [3.738, 6.014, 6.042], [5.057, 3.62, 7.794], [6.523, 3.738, 9.817], [7.717, 6.801, 5.563], [5.443, 2.107, 5.7], [2.614, 6.814, 5.21], [1.752, 9.341, 5.676], [1.922, 7.231, 9.821], [5.653, 4.68, 8.857], [9.348, 0.839, 7.018], [1.266, 7.563, 7.402], [7.449, 8.232, 10.686], [9.539, 5.99, 7.007], [3.376, 6.123, 7.627], [5.829, 7.294, 13.674], [9.619, 4.914, 10.643], [9.103, 8.836, 6.149], [4.415, 2.228, 13.983], [0.252, 1.791, 9.165], [10.342, 3.314, 7.047], [9.825, 1.49, 11.722], [6.996, 3.77, 11.369], [9.23, 7.217, 5.963], [3.342, 2.266, 11.092], [9.972, 6.262, 14.651], [4.924, 5.769, 9.973], [9.159, 4.597, 9.107], [0.388, 2.2, 10.749], [4.172, 0.146, 9.005], [9.079, 3.646, 15.476], [8.276, 4.722, 11.536], [10.195, 6.371, 10.914], [1.166, 8.359, 11.979], [0.559, 7.754, 10.676], [7.96, 9.428, 8.243], [1.826, 1.837, 11.383], [8.174, 0.254, 10.256], [6.523, 4.466, 5.751], [3.907, 4.44, 5.614], [3.986, 0.092, 5.86], [8.412, 9.21, 9.797], [1.427, 7.761, 5.785], [8.323, 10.082, 6.816], [5.728, 4.489, 12.139], [3.656, 5.943, 12.491], [5.176, 6.732, 5.852], [1.083, 5.178, 8.438], [6.45, 5.825, 7.97], [5.37, 0.556, 7.999], [7.668, 0.626, 14.77], [4.418, 9.759, 16.178], [7.684, 4.056, 20.853], [4.176, 1.459, 17.543], [3.678, 2.892, 18.912], [2.7, 4.929, 19.073], [7.685, 7.837, 22.232], [0.69, 6.591, 20.651], [4.185, 4.062, 20.863], [5.936, 5.173, 21.136], [4.183, 7.84, 22.238], [9.996, 6.565, 16.282], [5.935, -0.071, 21.145], [0.685, 4.061, 20.862], [9.435, 1.291, 22.625], [7.087, 9.164, 15.011], [2.434, 1.296, 22.632], [4.185, 2.592, 22.256], [5.935, 1.293, 22.622], [0.807, 4.549, 17.969], [4.127, 9.778, 18.151], [1.713, 2.769, 18.383], [2.435, 8.988, 22.669], [2.435, 3.741, 22.676], [9.07, 2.39, 18.484], [4.299, 2.026, 12.371], [9.431, 3.737, 22.674], [0.688, 9.315, 20.852], [4.177, 1.343, 20.669], [2.365, 0.055, 18.977], [2.433, 6.546, 22.616], [4.639, 6.257, 16.027], [7.683, 1.339, 20.667], [6.373, 2.607, 18.51], [1.993, 5.601, 16.836], [3.038, 1.709, 14.635], [8.877, 2.276, 14.651], [4.275, 6.06, 18.036], [5.826, -0.028, 19.064], [4.173, 6.591, 20.652], [7.772, 4.086, 18.502], [0.687, 7.838, 22.237], [5.937, 8.984, 22.664], [2.435, -0.066, 21.15], [7.685, 9.311, 20.846], [9.314, 10.216, 15.512], [4.404, 3.984, 17.44], [4.183, 9.316, 20.853], [5.565, 2.507, 16.558], [0.685, 2.592, 22.257], [0.539, 1.07, 18.576], [9.436, 6.541, 22.604], [1.827, 7.418, 16.13], [9.435, 5.172, 21.136], [2.434, 5.178, 21.141], [5.338, 8.045, 15.44], [7.113, 7.183, 16.657], [5.938, 3.738, 22.675], [9.484, -0.07, 19.052], [5.496, 8.012, 18.11], [5.933, 6.544, 22.603], [0.687, 1.343, 20.67], [7.685, 2.59, 22.253], [3.05, 7.894, 17.72], [0.456, 8.887, 16.365], [9.434, 8.982, 22.662], [9.547, 5.04, 18.888], [7.664, 0.766, 18.548], [9.436, -0.072, 21.146], [6.023, 5.274, 18.958], [7.683, 6.585, 20.649], [8.826, 8.333, 16.119], [4.841, 3.636, 14.676], [7.099, 1.118, 16.64], [2.295, 7.299, 13.059], [9.261, 4.837, 14.364], [6.798, 8.073, 17.682], [2.941, 10.195, 14.842], [5.644, 7.895, 10.076], [3.118, 8.163, 14.674], [7.768, 3.948, 16.446], [1.046, -0.025, 14.568], [0.611, 0.799, 16.659], [7.498, 8.302, 13.086], [10.549, 3.57, 16.24], [1.095, 1.937, 15.133], [4.969, 5.507, 14.126], [7.728, 9.075, 17.813], [0.291, 10.218, 15.71]]}, "run_times": ["melt and quench of 2 cells with the learned potential PET-MAD, 64 runs (161 atoms): 2,740 to 5,607 s each on 4 vCPUs (AMD EPYC, Intel Xeon).", "r²SCAN relaxation, 128 runs (161 atoms): 110 to 922 s each on 16 vCPUs (AMD EPYC, Intel Xeon).", "HSE06 single point, 4 runs (161 atoms): 529 to 701 s each on 16 vCPUs (AMD EPYC, Intel Xeon)."]}